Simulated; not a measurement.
{"formula": "WAl5", "space_group": "P6_322", "property": "surface energy and work function", "of": {"face": "(1 0 -1 0)", "termination": "half a plane of Al, with WAl3 at 1.41 Å beneath it as cut"}, "method": {"name": "r²SCAN on a slab", "program": "dft", "known_error": "In our r²SCAN tests, work functions were 0.2 eV too low on average and up to 0.7 (37 faces of 16 crystals), and five elements' mean surface energies within 21% of measurement; compounds' are untested."}, "notes": ["The surface stress is rough: in our test on one face of a metal, it went from 0.8 to 1.9 N/m with the mesh and the thickness.", "The cut leaves half of one plane on each side, and a face that ends in a whole plane can have very different values.", "The cut breaks 46.5 Al–Al (2.73 to 2.84 Å) and 14.0 W–Al (2.73 to 2.81 Å) bonds per nm², for the two new faces together.", "The slab is bare and stoichiometric. A learned potential (PET-OMat) chose its cut and starting positions, from which r²SCAN relaxed it. A reconstruction may have been missed, and no other thickness was tried.", "The values leave out spin–orbit coupling."], "structure": {"cell": {"a": 4.869, "c": 8.831}, "sites": [["W", "2c", "1/3", "2/3", 0.25], ["Al", "2b", 0, 0, 0.25], ["Al", "2d", "1/3", "2/3", 0.75], ["Al", "6g", 0.6629, 0, 0]], "relaxed_in": "r²SCAN", "starting_structure": "a calculated one from the Materials Project", "slab": {"atoms": 36, "thickness_A": 12.6, "surface_cell": {"a": 4.87, "b": 8.83, "gamma": 90.0}}}, "values": {"surface_energy_J_per_m2": 1.71, "work_function_eV": 4.26, "tensile_surface_stress_averaged_over_directions_N_per_m": 0.9, "outer_atoms_move_out_from_slab_middle_A": {"Al": {"least": -0.32, "greatest": -0.13}}}, "ground_state": {"method": "r²SCAN", "program": "dft", "energy_above_hull_meV_per_atom": 0, "magnetic_order": "none"}, "notes_on_the_results": {"notes": ["Another cut of this face gives 1.82 J/m², as the mean of its two sides."]}, "run_times": {"this_property": ["The learned potential PET-OMat, screening and relaxations of candidate slabs, 3 runs (at most 112 atoms): from 26 s (1 face) to 2.6 min (14 faces) on 16 vCPUs (AMD EPYC), summing to 4.0 min.", "r²SCAN relaxation in a fixed cell, 4 runs (cell with vacuum): from 68 s (24 atoms, 64 k-points, 5 steps) to 4.1 min (36 atoms, 40 k-points, 5 steps) on 16 vCPUs, summing to 11 min.", "r²SCAN single point, 6 runs: from 12 s (12 atoms, 1,323 k-points) to 2.0 min (60 atoms, 49 k-points, cell with vacuum) on 16 vCPUs, summing to 5.5 min.", "r²SCAN single point (12 atoms, 1,152 k-points): 26 s on 4 vCPUs (Intel Xeon).", "Together these used 5.4 vCPU-hours.", "These runs were for 4 cuts of its faces together."]}}